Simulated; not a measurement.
{"formula": "Mg14CoMnO16", "space_group": "Pmmm", "property": "band gap", "method": {"name": "HSE06, without phonons or spin–orbit coupling", "program": "dft", "known_error": "In our tests on 44 magnetic insulators of 3d metals, HSE06 missed the measured gap, mostly an edge of absorption, by 0.7 eV on average, and was usually too wide."}, "notes": ["Excitations within a partly filled d shell can absorb light far below this gap.", "The remaining notes are on the crystal's structure and ground state.", "r²SCAN+U can choose the wrong magnetic order, or give one to a crystal that really has none."], "caution": "The crystal's structure or ground state is in some doubt; see the notes after the results.", "values": {"band_gap_eV": 3.68, "gap_type": null, "least_direct_gap_eV": null, "sizes_of_the_largest_moments_within_atomic_spheres_μB": {"Mn": 4.14, "Co": 2.58}}, "structure": {"cell": {"a": 4.226, "b": 8.458, "c": 8.45}, "sites": [["Mg", "1a", 0, 0, 0], ["Mg", "1c", 0, 0, 0.5], ["Mg", "2o", 0.5, 0.2501, 0], ["Mg", "2p", 0.5, 0.248, 0.5], ["Mg", "2s", 0.5, 0, 0.2496], ["Mg", "2t", 0.5, 0.5, 0.2477], ["Mg", "4u", 0, 0.2489, 0.2486], ["Co", "1e", 0, 0.5, 0], ["Mn", "1g", 0, 0.5, 0.5], ["O", "1b", 0.5, 0, 0], ["O", "1d", 0.5, 0, 0.5], ["O", "1f", 0.5, 0.5, 0], ["O", "1h", 0.5, 0.5, 0.5], ["O", "2m", 0, 0.2454, 0], ["O", "2n", 0, 0.2427, 0.5], ["O", "2q", 0, 0, 0.2493], ["O", "2r", 0, 0.5, 0.2456], ["O", "4v", 0.5, 0.2509, 0.25]], "relaxed_in": "r²SCAN+U (U = 2.3 eV on Co and 1.7 eV on Mn)", "starting_structure": "a calculated one from the Materials Project"}, "ground_state": {"method": "r²SCAN+U", "program": "dft", "energy_above_hull_meV_per_atom": 8, "band_gap_eV": 2.44, "magnetic_order": "antiferromagnetic"}, "notes_on_the_results": {"notes": ["Whether the gap is direct is left open, since the calculated cell, of 64 atoms, is nearly 32 copies of a smaller one, whose bands it folds together.", "The remaining notes are on the crystal's structure and ground state.", "The lowest calculated mixture of competing phases rests on the fitted energy of Co, with which that metal's compounds are usually off by 0.1 eV for each of its atoms, and seldom by over 0.3. Alloys and other metal-rich compounds of Co are left out in r²SCAN+U, and one of them might lower the mixture."]}, "run_times": {"this_property": ["HSE06 single point with band energies (64 atoms, 12 k-points, bands at 6 k-points, spin-polarised): 1.8 min on 32 vCPUs (AMD EPYC)."]}}